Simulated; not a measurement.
{"formula": "ThAsTe", "space_group": "P4/nmm", "property": "band gap", "method": {"name": "HSE06, without phonons or spin–orbit coupling, but for the values that name the coupling", "program": "dft", "known_error": "In our tests HSE06 closed several narrow gaps, of up to 0.3 eV, and an optical one of 0.75 eV. A zero can also be false where the real crystal has a lower symmetry."}, "notes": ["The calculation keeps the crystal's symmetry, so it could miss a gap that needs orbitals or charges to order, or atoms to pair.", "The remaining notes are on the crystal's structure and ground state.", "A real form can lie above another if it is made at high pressure or temperature. DFT can also misrank two forms, as r²SCAN puts rutile above anatase, and hcp Co above bcc."], "structure": {"origin_choice": 2, "cell": {"a": 4.309, "c": 8.829}, "sites": [["Th", "2c", 0.25, 0.25, 0.2415], ["As", "2a", 0.75, 0.25, 0], ["Te", "2c", 0.25, 0.25, 0.6282]], "relaxed_in": "r²SCAN+rVV10", "starting_structure": "a calculated one from the Materials Project"}, "values": {"band_gap_eV": 0.0, "band_gap_with_spin_orbit_eV": 0.0}, "ground_state": {"method": "r²SCAN+rVV10", "program": "dft", "energy_above_hull_meV_per_atom": 12, "band_gap_eV": 0.0, "band_gap_with_spin_orbit_eV": 0.0, "magnetic_order": "none"}, "notes_on_the_results": {"notes": ["When HSE06 is made self-consistent with spin–orbit coupling, there is still no gap.", "The remaining notes are on the crystal's structure and ground state.", "The crystal lies 12 meV per atom above another structure of this formula, one built by analogy with a form of UAsTe, in space group I4/mmm."]}, "run_times": {"this_property": ["HSE06 single point with band energies (6 atoms, 147 k-points, bands at 8 k-points): 2.4 min on 16 vCPUs (AMD EPYC).", "r²SCAN+SOC single point with band energies (6 atoms, 192 k-points, with a search for the band edges over many further k-points): 15 s on 16 vCPUs (AMD EPYC).", "HSE06+SOC single point with band energies (6 atoms, 147 k-points, bands at 3 k-points): 9.4 min on 16 vCPUs (AMD EPYC).", "r²SCAN single point, 2 runs (6 atoms): 8 s (64 k-points) and 14 s (512 k-points) on 4 vCPUs (AMD EPYC).", "r²SCAN single point with band energies (6 atoms, 294 k-points, bands at 144 k-points): 15 s on 4 vCPUs (AMD EPYC).", "Together these used 3.2 vCPU-hours."]}}